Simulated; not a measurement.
{"formula": "InNbO4", "space_group": "P2/c", "property": "the elastic constants, and the bulk, shear and Young's moduli", "method": {"name": "small strains, starting from the crystal as relaxed in RPBE", "program": "our DFT code", "run_in": "RPBE", "as_run": ["Our DFT code strained the relaxed crystal, in RPBE."], "in_general": "The cell is strained slightly along each independent direction, its atoms are relaxed, and the elastic constants are read from the stresses, in the ground state's own method and magnetic order. The moduli are Hill's means for a dense polycrystal at 0 K. They say how a perfect crystal gives at first, and nothing of when it yields or breaks. Our DFT code, VASP or ABINIT gives the forces and stresses, and our own scripts fit the constants to them. Outside our DFT code they also relax the atoms, and they correct VASP's stress for its cutoff."}, "notes": ["Our DFT code strained the relaxed crystal, in RPBE."], "structure": {"cell": {"a": 4.932, "b": 5.937, "c": 5.236, "beta": 91.1}, "sites": [["In", "2e", 0, 0.1809, 0.25], ["Nb", "2f", 0.5, 0.6759, 0.25], ["O", "4g", 0.2416, 0.1236, 0.6004], ["O", "4g", 0.2879, 0.3956, 0.0611]], "relaxed_in": "RPBE", "starting_structure": "a measured one from the Crystallography Open Database"}, "values": {"bulk_modulus_in_GPa": 149, "shear_modulus_in_GPa": 53, "Young's_modulus_in_GPa": 141}, "notes_on_the_results": {"notes": ["Elastic constants in GPa (atoms relaxed under strains of about 1%, x along a and y in the plane of a and b): C₁₁ = 224, C₁₂ = 114, C₁₃ = 123, C₂₂ = 203, C₂₃ = 96.8, C₃₃ = 252, C₄₄ = 59.2, C₅₅ = 76.8, C₆₆ = 31.5, C₁₅ = 3.5, C₂₅ = −3.5, C₃₅ = 14.2, C₄₆ = −13.3.", "A polycrystal, by Hill's mean: bulk modulus 149 GPa, shear modulus 52.5 GPa, Young's modulus 141 GPa, Poisson's ratio 0.34."]}, "run_times": {"this_calculation": ["Our DFT code, RPBE relaxation in a fixed cell for the elastic constants, 5 runs (12 atoms, 120 k-points): from 6 s (1 step) to 15 s (6 steps) on 4 vCPUs (AMD EPYC), summing to 58 s.", "Our DFT code, RPBE relaxation in a fixed cell for the elastic constants, 4 runs (12 atoms, 120 k-points): from 7 s to 10 s (both of those: 6 steps) on 16 vCPUs (AMD EPYC), summing to 34 s.", "Together these used 13 vCPU-minutes."]}}